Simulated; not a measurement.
{"formula": "SrAlB3O6F2", "space_group": "P2_1/c", "property": "refractive index and optical absorption", "method": {"name": "r²SCAN by independent particles, moved to HSE06's gap, without excitons, local fields, phonons or spin–orbit coupling", "program": "dft", "known_error": "In our tests on 54 crystals with direct gaps over 1.2 eV, it missed the refractive index measured below the gap by 3% on average, while Abbe numbers were about a quarter too high, and absorption near the edge was often only half the measured."}, "notes": ["The onsets share the error of HSE06's gap. In our tests on 19 crystals other than halides to which it gave over 6 eV, HSE06 missed the measured gap, mostly an edge of absorption, by 0.65 eV on average, and was usually too narrow.", "The remaining notes are on the crystal's structure and ground state.", "The gap in r²SCAN is typically 20 to 30% too narrow, by our tests."], "values": {"refractive_index_at_long_wavelengths": 1.54, "electronic_permittivity": 2.38, "refractive_index_at_589_nm": 1.55, "refractive_index_at_589_nm_by_polarisation": {"at 16° from c": 1.5, "along b": 1.57, "at 36° from a": 1.59}, "birefringence_at_long_wavelengths": 0.087, "birefringence_at_589_nm": 0.09, "abbe_number": 86, "onset_of_direct_absorption_at_1_per_μm_eV": 8.09, "onset_above_band_gap_eV": 0.25, "onset_of_direct_absorption_at_10_per_μm_eV": 8.73, "direct_absorption_at_589_nm_per_μm": 0, "efficiency_of_an_ideal_solar_cell_0.5_μm_thick_by_direct_absorption_percent": 0.0}, "structure": {"cell": {"a": 6.954, "b": 12.497, "c": 7.271, "beta": 110.5}, "sites": [["Sr", "4e", 0.1624, 0.1414, 0.1255], ["Al", "4e", 0.0515, 0.0967, 0.6237], ["B", "4e", 0.2877, 0.7431, 0.0155], ["B", "4e", 0.3605, 0.5675, 0.168], ["B", "4e", 0.4778, 0.0997, 0.8543], ["O", "4e", 0.1046, 0.7171, 0.8855], ["O", "4e", 0.1671, 0.5342, 0.0839], ["O", "4e", 0.2913, 0.1397, 0.8239], ["O", "4e", 0.3423, 0.6505, 0.5372], ["O", "4e", 0.4253, 0.6686, 0.1384], ["O", "4e", 0.4867, 0.0023, 0.2109], ["F", "4e", 0.0306, 0.5358, 0.6887], ["F", "4e", 0.1561, 0.1637, 0.4567]], "relaxed_in": "r²SCAN", "starting_structure": "a calculated one from the Open Quantum Materials Database"}, "ground_state": {"method": "r²SCAN", "program": "dft", "energy_above_hull_meV_per_atom": 1, "magnetic_order": "none"}, "notes_on_the_results": {"notes": ["Every transition is moved up by 1.22 eV, which makes the least direct gap 7.84 eV, as in HSE06. That is also its band gap.", "The transition across r²SCAN's least direct gap, at Γ, is forbidden or nearly so: its Kane energy 2|p|²/m is under 0.01 eV. The first transition at that point whose mean Kane energy is 1 eV or more lies 1.05 eV higher.", "Some polarisation reaches 1 per μm at 7.92 eV, and at 8.52 eV all of them do, a spread of 0.60 eV. The first polarisation lies along b and the last at 32° from a, 90° apart.", "Up to 15 eV, the mean ε₂, smoothed by 0.1 eV, has peaks of 1.9 at 9.7 eV and 2.3 at 12.6 eV."]}, "run_times": {"this_property": ["HSE06 single point with band energies (52 atoms, 12 k-points, bands at 7 k-points): 39 s on 16 vCPUs (AMD EPYC).", "r²SCAN single point with independent-particle optics (52 atoms, 32 k-points, 318 bands, k·p interpolation between the k-points): 84 s on 16 vCPUs (AMD EPYC).", "r²SCAN single point with independent-particle optics (52 atoms, 32 k-points, 1 k-point for the optics, 124 empty bands): 35 s on 16 vCPUs (AMD EPYC).", "Together these used 42 vCPU-minutes."]}}